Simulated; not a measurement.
{"formula": "C26H38N6S2", "space_group": "P-1", "property": "spin–orbit splittings at the band edges", "method": {"name": "r²SCAN with spin–orbit coupling", "program": "dft", "known_error": "In our tests on 11 semiconductors with no atom heavier than tellurium, r²SCAN's split-off energies were typically 5% under the measured ones (in Carrier and Wei, arXiv:cond-mat/0403409), while its gaps are usually too narrow, and its spin splittings have had only one test against measurement (Sakano et al., arXiv:1205.3005)."}, "notes": ["The bands, and so the gap, were made self-consistent with spin–orbit coupling, with no atom moved.", "The crystal has an inversion, which with time reversal keeps every level twofold, so no band's spins are split.", "Coordinates of k are in the reciprocal axes of the conventional cell.", "The remaining notes are on the crystal's structure and ground state.", "In a crystal of molecules, the gap in r²SCAN+rVV10 was typically 35 to 45% narrower than by G₀W₀ in our tests."], "values": {"r²SCAN_gap_without_the_coupling_eV": 3.68, "r²SCAN_gap_with_the_coupling_eV": 3.68, "valence_top_at": "near k = (0.33, 0.17, 0.5)", "conduction_bottom_at": "zone-boundary point k = (0, 0.5, 0)", "valence_spin_splitting_meV": 0, "valence_spin_splitting_coefficient_α_eV_Å": 0, "conduction_spin_splitting_meV": 0, "conduction_spin_splitting_coefficient_α_eV_Å": 0}, "structure": {"cell": {"a": 7.77, "b": 8.793, "c": 10.518, "alpha": 72.11, "beta": 76.43, "gamma": 67.06}, "sites": [["C", "2i", 0.0233, 0.3611, 0.1148], ["C", "2i", 0.034, 0.69, 0.381], ["C", "2i", 0.0549, 0.7666, 0.4716], ["C", "2i", 0.1012, 0.1512, 0.447], ["C", "2i", 0.1454, 0.3064, 0.6244], ["C", "2i", 0.188, 0.3955, 0.0168], ["C", "2i", 0.1884, 0.9135, 0.8812], ["C", "2i", 0.2026, 0.6056, 0.2896], ["C", "2i", 0.2753, 0.7912, 0.7885], ["C", "2i", 0.2793, 0.1468, 0.4541], ["C", "2i", 0.3013, 0.226, 0.5422], ["C", "2i", 0.3074, 0.605, 0.8586], ["C", "2i", 0.3063, 0.8187, 0.1053], ["H", "2i", 0.0068, 0.5788, 0.8007], ["H", "2i", 0.0634, 0.224, 0.157], ["H", "2i", 0.0568, 0.8985, 0.9387], ["H", "2i", 0.0863, 0.0876, 0.379], ["H", "2i", 0.1645, 0.3665, 0.6937], ["H", "2i", 0.1523, 0.0432, 0.8185], ["H", "2i", 0.1941, 0.7642, 0.4758], ["H", "2i", 0.1652, 0.6758, 0.0826], ["H", "2i", 0.1956, 0.4856, 0.2854], ["H", "2i", 0.184, 0.8344, 0.7103], ["H", "2i", 0.2282, 0.3215, 0.9402], ["H", "2i", 0.3103, 0.3513, 0.0703], ["H", "2i", 0.3319, 0.5779, 0.3296], ["H", "2i", 0.3484, 0.5297, 0.7828], ["H", "2i", 0.3892, 0.977, 0.9406], ["H", "2i", 0.3998, 0.0807, 0.3912], ["H", "2i", 0.4107, 0.8023, 0.7361], ["H", "2i", 0.4255, 0.5546, 0.9172], ["H", "2i", 0.4394, 0.2251, 0.548], ["N", "2i", 0.1442, 0.5773, 0.9527], ["N", "2i", 0.2145, 0.7069, 0.1511], ["N", "2i", 0.3088, 0.9007, 0.974], ["S", "2i", 0.4181, 0.8597, 0.2057]], "relaxed_in": "r²SCAN+rVV10", "starting_structure": "a measured one from the Crystallography Open Database"}, "ground_state": {"method": "r²SCAN+rVV10", "program": "dft", "energy_above_hull_meV_per_atom": 136, "magnetic_order": "none"}, "notes_on_the_results": {"notes": ["Without the coupling, neither edge is a threefold level that lies clear of the other bands, so no split-off energy is given."]}, "run_times": {"this_property": ["r²SCAN single point, 2 runs (72 atoms): 8 s (18 k-points) and 19 s (75 k-points) on 16 vCPUs.", "r²SCAN single point with band energies, 3 runs (72 atoms, 18 k-points): from 10 s (bands at 15 k-points) to 44 s (bands at 95 k-points) on 16 vCPUs, summing to 86 s.", "r²SCAN+SOC single point with band energies (72 atoms, 18 k-points, with a search for the band edges over many further k-points): 25 s on 16 vCPUs (AMD EPYC).", "Together these used 37 vCPU-minutes."]}}